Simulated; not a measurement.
{"conductor": "NiAl (CsCl type)", "space_group": "Pm-3m (221)", "shape": "a free-standing (110) film", "atoms_in_the_bare_cut's_repeat": "Al6Ni6", "cover_on_the_upper_face": "N", "nominal_thickness_nm_at_r²SCAN's_lattice": 1.21, "series": ["The (110) films of NiAl (CsCl type), with N on the upper face", "Covers on the 1.21 nm (110) film of NiAl (CsCl type)"], "about": "The ballistic conductance counts the channels that are open along the current, with the atoms at rest. It's the most that this perfect periodic structure could pass, with ideal contacts, and isn't a resistivity: a real line conducts far less once it's longer than a mean free path, and roughness can scatter its surface's states most.", "method": "Plane-wave PAW DFT in VASP, in r²SCAN, PBEsol and RPBE, at 450 eV, with the datasets N, Al and Ni, about 13 Å of vacuum and no dipole correction. The structure is r²SCAN's, and in PBEsol and RPBE it's scaled evenly to that method's own bulk volume, without being relaxed again. The self-consistent run, which gives the work function, has a Gaussian smearing of 0.06 eV, and k-points that span 60 Å or more. In its fixed potential we took the bands and their slopes at 1568 k-points in r²SCAN, on a mesh that is 3 times as fine near the Fermi level. Our own script then continued each level linearly across its cell of that mesh, found the chemical potential at 300 K, and averaged the number of open channels over the electrons' energies. The bulk's values are calculated likewise, along the same direction. The nominal thickness is that of a layer that holds the conductor's atoms at the bulk's mean volume for an atom. The adsorption energy is over the bare film and half of a molecule of N2, at 0 K and with no zero-point energy, so a negative one binds. 1 fΩ m² is 10⁻¹⁵ Ω m², and one quantum is 77.5 µS.", "structure_found_by": "It's a flat cut through the crystal. It keeps r²SCAN's bulk lattice along its plane, in the shortest repeat. PBEsol relaxed all its atoms, both as cut and from a shaken start with no symmetry. The shaken one ended no lower, to within 5 meV, so r²SCAN then relaxed the other. Longer repeats and other packings weren't searched, so it needn't be the lowest form, and a real film might reconstruct or break up. One N atom in each repeat was then set on the upper face at 6 places in turn, and the whole film was shaken and relaxed in PBEsol. Those ended up to 0.40 eV apart, and r²SCAN relaxed the lowest, in any symmetry that it nearly had and that cost it no energy. Other coverages, other orders and starts beneath the face weren't tried. The cover has one atom in each repeat of the bare film, or 8.6 per nm². It's perfectly ordered, so it changes the bands but scatters nothing. Its atoms lie 2.9 Å apart, in rows that are 4.0 Å apart and run at 0° to [001] and 90° to [1-10]. r²SCAN's relaxation has 0.1 eV of smearing, and k-points that span 40 Å or more. With those it also tried a start with parallel moments and one with mixed signs. No moment of 0.1 μB stayed that lowers the cell by 3 meV, so the final runs start with no spin.", "tests": "Our sums gave free electrons' exact conductance within 1% in one, two and three dimensions, but they can miscount at a node or a small gap, usually upwards, unless the mesh there is very fine. Several metals' bulk conductances are within about 1% of those that a second code, our DFT code, gave by another method, and CoSi's and CuAl2's within 3%. A finer mesh moved most tested bulks' by at most about 1%. In seven films, of Cu, Ru, Mo, NiAl, MoP, CoSi and NbAs, a cutoff of 600 eV, 5 Å more vacuum, denser k-points or a finer mesh for the bands moved r²SCAN's conductance by at most 1.1%, its excess energy by 0.4% and its work function by 0.03 eV (0.7%). ", "lab_check": "The conductance hasn't been checked against measurements. The work functions missed our check, on 24 clean faces of ten elements, in films of 1.5 nm or more, against Derry, Kern and Worth's recommended values (as arXiv:1902.07811 quotes them). On average r²SCAN's were 0.28 eV (5.9%) off, PBEsol's 0.20 eV (4.2%) and RPBE's 0.41 eV (8.7%), mostly too low, where our mark was 5%. Their changes between faces were 38 to 43% off, against a mark of 35%, though about 89% had the right sign.", "results": {"r²SCAN": {"ballistic_conductance_along": {"[001]": {"in_quanta_of_2e2_over_h_per_nm_of_width": 11.9, "per_area_of_the_cross_section_per_fOhm_m2": 0.762, "the_bulk's_per_fOhm_m2": 0.988, "over_the_bulk's": 0.771, "over_the_bare_film's": 0.75, "quanta_with_the_chemical_potential_shifted_by_eV": {"-0.2": 12.0, "-0.1": 12.4, "+0.1": 11.5, "+0.2": 11.2}, "conductivity_over_the_bulk's_if_all_states_had_one_lifetime": 0.524}, "[1-10]": {"in_quanta_of_2e2_over_h_per_nm_of_width": 8.12, "per_area_of_the_cross_section_per_fOhm_m2": 0.518, "the_bulk's_per_fOhm_m2": 1.03, "over_the_bulk's": 0.504, "over_the_bare_film's": 0.59, "quanta_with_the_chemical_potential_shifted_by_eV": {"-0.2": 8.01, "-0.1": 7.96, "+0.1": 8.24, "+0.2": 7.58}, "conductivity_over_the_bulk's_if_all_states_had_one_lifetime": 0.276}}, "density_of_states_at_the_chemical_potential_per_eV_and_atom_of_the_conductor": 0.484, "the_bulk's_density_of_states": 0.391, "mean_of_the_two_faces'_work_functions_eV": 5.36, "adsorption_energy_eV_per_atom": 0.35}, "PBEsol": {"lengths_scaled_by": 1.0003, "ballistic_conductance_along": {"[001]": {"in_quanta_of_2e2_over_h_per_nm_of_width": 12.4, "per_area_of_the_cross_section_per_fOhm_m2": 0.789, "the_bulk's_per_fOhm_m2": 0.995, "over_the_bulk's": 0.793, "over_the_bare_film's": 0.779, "quanta_with_the_chemical_potential_shifted_by_eV": {"-0.2": 12.4, "-0.1": 12.6, "+0.1": 11.6, "+0.2": 11.4}, "conductivity_over_the_bulk's_if_all_states_had_one_lifetime": 0.531}, "[1-10]": {"in_quanta_of_2e2_over_h_per_nm_of_width": 8.28, "per_area_of_the_cross_section_per_fOhm_m2": 0.528, "the_bulk's_per_fOhm_m2": 1.03, "over_the_bulk's": 0.512, "over_the_bare_film's": 0.592, "quanta_with_the_chemical_potential_shifted_by_eV": {"-0.2": 8.27, "-0.1": 8.02, "+0.1": 8.21, "+0.2": 7.37}, "conductivity_over_the_bulk's_if_all_states_had_one_lifetime": 0.274}}, "density_of_states_at_the_chemical_potential_per_eV_and_atom_of_the_conductor": 0.516, "the_bulk's_density_of_states": 0.401, "mean_of_the_two_faces'_work_functions_eV": 5.33, "adsorption_energy_eV_per_atom": 0.34}, "RPBE": {"lengths_scaled_by": 1.0186, "ballistic_conductance_along": {"[001]": {"in_quanta_of_2e2_over_h_per_nm_of_width": 12.2, "per_area_of_the_cross_section_per_fOhm_m2": 0.764, "the_bulk's_per_fOhm_m2": 0.966, "over_the_bulk's": 0.791, "over_the_bare_film's": 0.779, "quanta_with_the_chemical_potential_shifted_by_eV": {"-0.2": 12.0, "-0.1": 12.4, "+0.1": 11.5, "+0.2": 11.1}, "conductivity_over_the_bulk's_if_all_states_had_one_lifetime": 0.534}, "[1-10]": {"in_quanta_of_2e2_over_h_per_nm_of_width": 8.25, "per_area_of_the_cross_section_per_fOhm_m2": 0.517, "the_bulk's_per_fOhm_m2": 0.997, "over_the_bulk's": 0.518, "over_the_bare_film's": 0.59, "quanta_with_the_chemical_potential_shifted_by_eV": {"-0.2": 8.1, "-0.1": 7.95, "+0.1": 8.12, "+0.2": 7.22}, "conductivity_over_the_bulk's_if_all_states_had_one_lifetime": 0.282}}, "density_of_states_at_the_chemical_potential_per_eV_and_atom_of_the_conductor": 0.543, "the_bulk's_density_of_states": 0.425, "mean_of_the_two_faces'_work_functions_eV": 5.14, "adsorption_energy_eV_per_atom": 0.65}}, "agreement_on_the_conductance_per_area": {"[001]": {"range_across_methods_as_percent_of_their_mean": 4, "it_is": "below the bulk's in every method"}, "[1-10]": {"range_across_methods_as_percent_of_their_mean": 2, "it_is": "below the bulk's in every method"}}, "inside_the_film": {"about": "In r²SCAN. The shares of the conductance along [001] weigh each state by its projections on the atoms' spheres, which favour d orbitals.", "layers": 6, "spacings_of_the_top_layers_in_the_bulk_and_here_A": [[2.023, 2.109], [2.023, 2.034], [2.023, 2.024]], "the_cover": {"atoms_per_nm2": 8.6, "height_over_the_conductor's_highest_atom_A": 0.62, "bonds_within_1.25_times_its_shortest_A": {"Al": [1.78, 1.78], "Ni": [1.79]}, "percent_of_the_conductance": 5.4}, "percent_of_the_conductance_by_layer_from_the_top": [["AlNi", 15.4], ["AlNi", 14.4], ["AlNi", 14.9], ["AlNi", 15.6], ["AlNi", 16.7], ["AlNi", 17.5]]}, "structure_in_r²SCAN": {"repeat_A": [[2.8616, 0.0, 0.0], [0.0, 4.0469, 0.0]], "currents'_directions": {"[001]": [1.0, 0.0, 0.0], "[1-10]": [0.0, 1.0, 0.0]}, "atoms_A": [["Al", 1.533, -0.01, 7.462], ["Ni", 0.102, 2.017, 7.641], ["Al", 1.533, 2.003, 9.554], ["Ni", 0.102, -0.012, 9.577], ["Al", 1.533, -0.069, 11.576], ["Ni", 0.102, 1.949, 11.581], ["Al", 1.533, 1.931, 13.637], ["Ni", 0.102, -0.126, 13.568], ["Al", 1.533, -0.017, 15.561], ["Ni", 0.102, 1.994, 15.711], ["Al", 1.533, 1.842, 18.054], ["Ni", 0.102, -0.043, 17.436], ["N", 0.102, 2.71, 18.671]]}, "notes_on_the_results": {"doubts": ["In r²SCAN the cover is unstable to its molecules at this coverage."]}, "run_times": ["r²SCAN relaxation of a bulk crystal, in VASP, 2 runs (2 atoms): 11 to 27 s each on 16 vCPUs (AMD EPYC).", "r²SCAN bands of a bulk crystal, in VASP (2 atoms): 209 s on 16 vCPUs (AMD EPYC).", "PBEsol relaxation of a bulk crystal, in VASP, 2 runs (2 atoms): 7 to 8 s each on 16 vCPUs (AMD EPYC).", "PBEsol bands of a bulk crystal, in VASP (2 atoms): 84 s on 16 vCPUs (AMD EPYC).", "RPBE relaxation of a bulk crystal, in VASP, 2 runs (2 atoms): 8 to 10 s each on 16 vCPUs (AMD EPYC).", "RPBE bands of a bulk crystal, in VASP (2 atoms): 85 s on 16 vCPUs (AMD EPYC).", "PBEsol relaxation of a film, in VASP, 9 runs (12 to 13 atoms): 102 to 1,270 s each on 16 vCPUs (AMD EPYC, Intel Xeon).", "r²SCAN relaxation of a film, in VASP, 2 runs (12 to 13 atoms): 312 to 564 s each on 16 vCPUs (AMD EPYC).", "r²SCAN single point of a film, in VASP, 5 runs (12 to 13 atoms): 300 to 797 s each on 16 vCPUs (AMD EPYC, Intel Xeon).", "r²SCAN bands of a film, in VASP, 2 runs (12 to 13 atoms): 5,220 to 5,551 s each on 16 vCPUs (AMD EPYC).", "r²SCAN single point of a bulk crystal, in VASP (2 atoms): 75 s on 16 vCPUs (AMD EPYC).", "PBEsol bands of a film, in VASP, 2 runs (12 to 13 atoms): 2,467 to 2,808 s each on 16 vCPUs (AMD EPYC, Intel Xeon).", "PBEsol single point of a bulk crystal, in VASP (2 atoms): 38 s on 16 vCPUs (AMD EPYC).", "RPBE bands of a film, in VASP, 2 runs (12 to 13 atoms): 2,500 to 2,702 s each on 16 vCPUs (AMD EPYC).", "RPBE single point of a bulk crystal, in VASP (2 atoms): 42 s on 16 vCPUs (AMD EPYC).", "PBEsol relaxation of a film, in VASP, which ended unfinished, 2 runs (13 atoms): 1,227 to 1,492 s each on 16 vCPUs (AMD EPYC).", "r²SCAN relaxation of a molecule, in VASP, 2 runs (2 atoms): 21 to 35 s each on 16 vCPUs (AMD EPYC).", "r²SCAN single point of a molecule, in VASP (2 atoms): 20 s on 16 vCPUs (AMD EPYC).", "PBEsol single point of a film, in VASP (12 atoms): 135 s on 16 vCPUs (Intel Xeon).", "PBEsol relaxation of a molecule, in VASP, 2 runs (2 atoms): 8 to 25 s each on 16 vCPUs (AMD EPYC, Intel Xeon).", "PBEsol single point of a molecule, in VASP (2 atoms): 11 s on 16 vCPUs (AMD EPYC).", "RPBE single point of a film, in VASP (12 atoms): 164 s on 16 vCPUs (AMD EPYC).", "RPBE relaxation of a molecule, in VASP, 2 runs (2 atoms): 7 to 18 s each on 16 vCPUs (AMD EPYC, Intel Xeon).", "RPBE single point of a molecule, in VASP (2 atoms): 19 s on 16 vCPUs (AMD EPYC)."]}